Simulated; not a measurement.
{"formula": "Sc2RuGa3", "space_group": "R-3m", "property": "optical response and colour of a metal", "method": {"name": "r²SCAN", "program": "dft", "known_error": "In our tests on 21 metals, its reflectance near 633 nm missed the measured one by 4 percentage points in the median, but by 19 to 28 in copper, TiN and AuAl₂, and in an earlier test by 38 in VN."}, "notes": ["The spectrum is that of independent particles, without local fields or spin–orbit coupling. The free electrons' damping isn't calculated, but taken as 0.1 eV. The transitions between bands are smeared by 0.1 eV, and their lifetimes, which would smooth peaks and dips, are left out.", "A reflectance is a flat surface's at normal incidence, and the colour is that of its mirror reflection in daylight. They and ε are means over polarisations. The film is free-standing and has that mean ε, and the sunlight is AM1.5G. The sphere is far smaller than the wavelength, and a value for a range is a mean over photon energy.", "The lowest plasmon is taken as the first energy at which ε₁ rises through zero with an ε₂ under 2, or under 5 if that zero is sharp. The strongest peak of energy loss can lie far higher. Over 8 eV ε₁ often grazes zero, so the plasmon can be many eV wide, and another zero could have counted. Its energy hasn't been tested against measurement."], "caution": "The crystal's structure or ground state is in some doubt; see the notes after the results.", "structure": {"cell": {"a": 5.22, "c": 12.678}, "sites": [["Sc", "6c", 0, 0, 0.3726], ["Ru", "3a", 0, 0, 0], ["Ga", "9d", 0.5, 0, 0.5]], "relaxed_in": "r²SCAN", "starting_structure": "a calculated one from the Alexandria database"}, "values": {"unscreened_plasma_energy_of_free_electrons_eV": 4.1, "least_unscreened_plasma_energy_over_polarisations_eV": 3.64, "polarisation_of_plasmon_and_onset": "across c", "lowest_plasmon_eV": 16.33, "interband_onset_eV": null, "reflectance_percent": {"450 nm": 45, "550 nm": 47, "633 nm": 50, "650 nm": 51}, "permittivity_at_633_nm": {"ε1": -0.03, "ε2": 15}, "interband_ε2": {"0.5 eV": 63, "0.75 eV": 30, "1 eV": 27, "1.25 eV": 27, "1.5 eV": 21, "2 eV": 15, "3 eV": 12, "5 eV": 9.4}, "plasmonic_quality_−ε1/ε2_at_633_nm": 0.0, "colour_CIELAB": {"L*": 75, "a*": 0, "b*": 2, "C*": 2}, "sunlight_absorbed_by_an_opaque_piece_percent": 44, "daylight_through_a_10_nm_film_percent": 29, "width_of_hyperbolic_range_eV": 0.0, "absorption_of_a_small_sphere_in_water_um2_per_um3": {"400 to 700 nm": 17, "700 to 1350 nm": 6.1}, "mean_interband_ε2_from_800_to_2500_nm": 30}, "ground_state": {"method": "r²SCAN", "program": "dft", "energy_above_hull_meV_per_atom": 48, "magnetic_order": "none"}, "notes_on_the_results": {"notes": ["The free electrons' plasma energy is 4.10 eV (4.3 across c and 3.6 along c). The plasmon is given for light polarised across c, where the crystal conducts best. That polarisation's ε₁ first rises through zero at 2.05 eV, but with an ε₂ of 13 that is too damped to count as a plasmon. The lowest zero that is sharp, or has little loss, is the plasmon at 16.33 eV.", "Up to 8 eV, the mean ε₂ of the transitions between bands has a local peak of 15 at 4.0 eV. For light polarised across c, the ε₂ of the transitions between bands is already over 1 at 0.3 eV, the lowest energy that is looked at, so no onset is given. A clear window, in which it stays under 1 just above the plasmon, is looked for only where the plasmon lies under 5 eV.", "At 633 nm, by axis, ε is −1.8 + 13i across c and 3.5 + 19i along c.", "Between 0.5 and 5 eV, a small sphere of it in water absorbs with its most prominent peak at 3.28 eV, where its cross-section for each volume is 27 μm² per μm³ and ε is −0.31 + 12i for the polarisation that absorbs most. By 5 eV that cross-section has risen further, to 54. The sphere's plasmon needs ε₁ near −3.5 and a small ε₂.", "From 0.78 eV to 2.04 eV, ε₁ is negative for one polarisation and positive for another, and that is the widest of several such stretches. But to count as hyperbolic it has to be larger in size than ε₂ in both, and no such range is 0.05 eV wide. Within that stretch it comes nearest at 1.10 eV, where ε is −11 + 27i across c and 9.5 + 30i along c.", "The remaining notes are on the crystal's structure and ground state.", "The crystal lies 48 meV per atom above another structure of this formula, one built by analogy with a form of Sc₂RuAl₃, in space group P6_3/mmc."]}, "run_times": {"this_property": ["r²SCAN single point with independent-particle optics (6 atoms, 676 k-points, 338-point k-mesh for the optics, 86 bands, k·p interpolation between the k-points): 43 s on 4 vCPUs (Intel Xeon)."]}}